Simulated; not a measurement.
{"formula": "Tl2InCl5", "space_group": "C2/c", "property": "relaxed structure and formation energy", "method": {"name": "r²SCAN+rVV10", "program": "our DFT code"}, "notes": ["The values with spin–orbit coupling rest on a further run, with no atom moved. All the others leave it out. In our tests on six compounds, our DFT code and VASP differed by 0.01 eV per atom on average in the coupling's effect on the formation energy.", "The hull is built from a list of measured and predicted phases of these elements, in the same method. Most of those were relaxed by a learned potential and then loosely by DFT, which in a few left the potential's cell as it was.", "Without spin–orbit coupling, which lowers free atoms of Tl, Pb, Bi and Po, the cohesive energy is too high.", "A label such as Cl1 counts that element's sites, in the structure's order.", "The formation energy is relative to hcp Tl, fcc In and Cl₂ molecules.", "Our list of phases has no other structure of this formula, so none was compared.", "Without spin–orbit coupling, the gap in r²SCAN+rVV10 of a halide of Tl or Pb is typically about 10% too narrow."], "structure": {"cell": {"a": 16.104, "b": 6.86, "c": 9.667, "beta": 122.87}, "sites": [["Tl", "8f", 0.1709, 0.5232, 0.4901], ["In", "4a", 0, 0, 0], ["Cl", "4e", 0, 0.8424, 0.25], ["Cl", "8f", 0.0609, 0.3133, 0.1466], ["Cl", "8f", 0.1743, 0.1132, 0.6242]], "relaxed_in": "r²SCAN+rVV10", "before_relaxation": {"source": "a calculated one from the Alexandria database", "space_group": "C2/c", "cell": {"a": 16.327, "b": 7.442, "c": 9.854, "beta": 123.26}, "sites": [["Tl", "8f", 0.1591, 0.489, 0.491], ["In", "4a", 0, 0, 0], ["Cl", "4e", 0, 0.8545, 0.25], ["Cl", "8f", 0.0557, 0.3015, 0.135], ["Cl", "8f", 0.1758, 0.0976, 0.6289]]}}, "values": {"formation_energy_eV_per_atom": -1.357, "energy_above_hull_meV_per_atom": 18, "cohesive_energy_eV_per_atom": 3.1, "band_gap_eV": 3.55, "gap_is_direct": false, "least_direct_gap_eV": 3.62, "density_g_per_cm3": 5.19, "volume_Å3_per_atom": 28.03, "magnetic_order": "none", "formation_energy_with_spin_orbit_eV_per_atom": -1.31, "band_gap_with_spin_orbit_eV": 3.5, "least_direct_gap_with_spin_orbit_eV": 3.56, "dimensions_of_bonding": 3, "is_polar": false, "nearest_neighbours_Å": {"In–Cl": 2.47, "Tl–Cl": 3.08}, "neighbours": {"Tl": "7 Cl at 3.08 to 3.52 Å", "In": "6 Cl (2 at 2.47, 2 at 2.50 and 2 at 2.65 Å) [InCl₆ octahedron]", "Cl1": "2 In at 2.65 Å (132° apart) and 2 Tl at 3.29 Å", "Cl2": "1 In at 2.47 Å and 3 Tl (1 at 3.10, 1 at 3.14 and 1 at 3.52 Å)", "Cl3": "1 In at 2.50 Å and 3 Tl (1 at 3.08, 1 at 3.23 and 1 at 3.36 Å)"}, "shortest_distances_of_other_pairs_Å": {"Tl–Tl": 3.96}, "lowest_mixture_of_other_formulas": [{"formula": "Tl3InCl6", "space_group": "P4_2/m", "share_of_atoms": 0.833, "formation_energy_eV_per_atom": -1.358, "structure_is_by_analogy": true}, {"formula": "InCl3", "space_group": "C2/m", "share_of_atoms": 0.167, "formation_energy_eV_per_atom": -1.461, "structure_is_by_analogy": true}], "energy_above_that_mixture_meV_per_atom": 18}, "notes_on_the_results": {"notes": ["DFT reaches this structure both by itself and after a learned potential has taken the relaxation's first steps. No distortion of lower symmetry was looked for, except any that an order of spins or orbitals brings, so the crystal may be unstable against one.", "Through its 7 Cl, Tl shares a face with 1 Tl, edges with 4 Tl and 2 In, and corners with 2 Tl and 4 In. Through its 6 Cl, In shares edges with 4 Tl, and corners with 8 Tl and 2 In (In–Cl–In 132°).", "No moments survive from a start with parallel spins.", "The band gap is indirect, from a point near k = (0.25, 0.03, 0.42) to a point near k = (0, 0, 0.22). At their nearest, the two edges' k-points lie 0.24 Å⁻¹ apart. The least direct gap lies at a point near k = (0.17, 0, −0.39). Here k is in the reciprocal axes of the conventional cell."], "on_the_method": {"known_error": "On compounds with a large volume per atom in our tests, it missed measured formation enthalpies by 0.06 eV per atom and volumes by 1.7% on average. Its competing phases and elements may have used any of our builds. Put on one zero, their energies agreed within 0.13 meV per atom in nine of ten, but about one magnetic run in fifty ended in another state."}}, "run_times": {"relaxation_and_ground_state": ["The learned potential PET-MAD, first guess at the structure, which DFT may not use (16 atoms): 11 s on 4 vCPUs (AMD EPYC).", "Our DFT code, r²SCAN+rVV10 single point, 2 runs (16 atoms, 24 k-points, spin-polarised): 7 to 16 s each on 16 vCPUs (Intel Xeon).", "Our DFT code, r²SCAN+rVV10 single point (16 atoms, 16 k-points): 9 s on 4 vCPUs (Intel Xeon).", "Our DFT code, r²SCAN+rVV10 relaxation, 4 runs (16 atoms): from 7 s (16 k-points, 5 steps) to 27 s (24 k-points, 8 steps) on 16 vCPUs (Intel Xeon), summing to 59 s.", "Our DFT code, r²SCAN+rVV10 single point with band energies, 3 runs (16 atoms, 24 k-points): from 11 s (bands at 55 k-points) to 13 s (bands at 66 k-points) on 16 vCPUs (Intel Xeon), summing to 36 s.", "Our DFT code, r²SCAN+rVV10+SOC single point with band energies (16 atoms, 16 k-points, bands at 13 k-points): 11 s on 16 vCPUs (AMD EPYC).", "Together these used 36 vCPU-minutes."]}}